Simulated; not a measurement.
{"material": "Pm-3m PrCd(110) on Fm-3m Cu(111)", "family": "joints between two conductors", "design": {"substrate": "Cu", "film": "PrCd", "fit": 1}, "method": "One abrupt interface between two stoichiometric slabs in vacuum, at 0 K, with the film strained to the substrate. Indices are on the axes of each space group's standard setting. Each crystal was relaxed beforehand in r²SCAN+rVV10 in VASP. The learned potential PET-MAD ranked its faces and endings, and with D3 chose the arrangement, and but for magnetic metals and some other magnets set the film's thinning and inner displacements and each slab's far face, which DFT holds as they are. r²SCAN+rVV10 in our DFT code (PAW, 480 eV, dipole correction) relaxed up to 6 Å on each side of the interface, and the same atoms of each slab alone, for up to three pairs of endings. The values are those of the pair with the highest work of separation less the cost of its two cuts, which is the potential's less what the bare slabs gain in DFT.", "check_against_measurements": {"summary": "The works were compared with published values for 30 pairs. The 6 pairs of solid elements, whose values rest on estimated surface energies, were 0.27 J/m² off (root mean square), but the 24 of a metal on a carbide, nitride or boride, mostly measured as liquid drops and then raised by 28% (the median by which the solid metals' calculated surface energies exceed their liquids' measured surface tensions), were 1.3 J/m² too high on average, and their differences hardly beat predicting none (1.15 against 1.26 J/m²). The work functions of 41 faces, nearly all of elements, were 0.31 eV off, and 0.11 eV too low on average. Works between other compounds, and the distance, are unchecked. About a fifth of the library was added after this comparison: most of its magnets, ordered alloys and semimetals, every crystal of over 24 atoms, and those with Pr, Nd or a noble gas.", "properties": {"work of separation": {"bar": "missed, with an error in a change of 1.18 J/m², against a bar of 0.45 and 1.44 for predicting no change", "least_change_taken_as_resolved": "1.45 J/m²"}, "contact potential": {"bar": "missed, with an error in a change of 0.41 eV, against a bar of 0.30 and 0.82 for predicting no change", "least_change_taken_as_resolved": "0.45 eV"}}}, "warnings": ["The 4f electrons of Pr are held in the core, as for a trivalent atom, by pslibrary's PAW files with an added f projector that was set by agreement with VASP.", "Nothing tests how far the two crystals would react in time, or whether this interface could be grown. Other faces, endings or oxygen contents can give very different values."], "substrate": {"formula": "Cu", "space_group": "Fm-3m", "lattice_lengths_A": [3.569, 3.569, 3.569], "face": "(111)", "cells_in_the_ending": 1, "outer_planes_before_relaxing": "Cu, Cu at 2.1 Å", "bare_work_function_eV": 4.9}, "film": {"formula": "PrCd", "space_group": "Pm-3m", "lattice_lengths_A": [3.85, 3.85, 3.85], "face": "(110)", "cells_in_the_ending": 1, "outer_planes_before_relaxing": "PrCd, PrCd at 2.7 Å", "on_the_relaxed_bare_face": "each element's outermost atom lies at a depth of 0.0 Å for Cd and 0.1 Å for Pr", "note": "The lattice lengths are the unstrained crystal's, and the bare levels the strained film's.", "bare_work_function_eV": 3.52}, "fit": "4 cells of PrCd(110) on 15 of Cu(111), with [001] along [10-1], in 82.8 Å² and 130 atoms; the film is strained by +0.4% and −1.7% in the plane and +1.1% along its normal", "values": {"work_of_separation_J_per_m2": 2.56, "shortest_distance_across_A": 2.59, "contact_potential_eV": -1.38}, "standard_errors": {}, "definitions": {"work_of_separation_J_per_m2": "The energy to part the interface into two relaxed slabs, with the film still strained.", "shortest_distance_across_A": "The shortest distance between an atom of the substrate and one of the film.", "contact_potential_eV": "The film's work function less the substrate's, on the bare faces that join."}, "search": ["the learned potential PET-MAD, with D3's dispersion, relaxed 32 placings, and has a work of separation of 2.63 J/m² for this one", "PrCd ends, before relaxing and in one cell of its face, in PrCd, PrCd at 2.7 Å", "the potential has no spin, and was given La in place of Pr"], "other_endings": [], "bonding": "shortest distance across 2.59 Å (Cd–Cu, the film's atom first); contacts within 1.17 times their covalent radii and 0.7 Å of both atoms' shortest: Cd–Cu 14.5 per nm² at 2.59–3.03 Å, Pr–Cu 15.7 per nm² at 2.70–3.45 Å", "structure": {"cell_A": [[-7.572, 0.0, 0.0], [3.786, -10.929, 0.0], [0.0, 0.0, 38.4]], "symbols": "Cu Cu Cu Cu Cu Cu Cu Cu Cu Cu Cu Cu Cu Cu Cu Cu Cu Cu Cu Cu Cu Cu Cu Cu Cu Cu Cu Cu Cu Cu Cu Cu Cu Cu Cu Cu Cu Cu Cu Cu Cu Cu Cu Cu Cu Cu Cu Cu Cu Cu Cu Cu Cu Cu Cu Cu Cu Cu Cu Cu Cu Cu Cu Cu Cu Cu Cu Cu Cu Cu Cu Cu Cu Cu Cu Cu Cu Cu Cu Cu Cu Cu Cu Cu Cu Cu Cu Cu Cu Cu Pr Cd Pr Cd Pr Cd Pr Cd Pr Cd Pr Cd Pr Cd Pr Cd Pr Cd Pr Cd Pr Cd Pr Cd Pr Cd Pr Cd Pr Cd Pr Cd Pr Cd Pr Cd Pr Cd Pr Cd", "substrate_atoms": 90, "positions_from_the_learned_potential_A": [[-1.26, -8.02, 7.23], [-2.52, -7.29, 9.26], [-2.52, -8.74, 11.29], [-1.26, -8.02, 13.35], [-2.51, -7.29, 15.4], [-2.56, -8.77, 17.47], [-2.52, -5.83, 7.23], [-3.79, -5.11, 9.26], [-3.78, -6.56, 11.29], [-2.52, -5.83, 13.34], [-3.79, -5.1, 15.39], [-3.76, -6.57, 17.48], [-3.79, -3.65, 7.23], [-5.05, -2.92, 9.26], [-5.04, -4.37, 11.29], [-3.79, -3.65, 13.32], [-5.05, -2.93, 15.42], [-5.05, -4.4, 17.53], [-5.05, -1.46, 7.23], [-6.31, -0.73, 9.26], [-6.3, -2.18, 11.29], [-5.04, -1.47, 13.35], [-6.29, -0.72, 15.4], [-6.35, -2.16, 17.43], [1.26, -8.02, 7.23], [-0.0, -7.29, 9.26], [0.0, -8.74, 11.29], [1.26, -8.0, 13.33], [-0.0, -7.29, 15.4], [0.04, -8.77, 17.47], [0.0, -5.83, 7.23], [-1.26, -5.11, 9.26], [-1.26, -6.56, 11.29], [0.0, -5.83, 13.34], [-1.26, -5.07, 15.37], [-1.26, -6.48, 17.42], [-1.26, -3.65, 7.23], [-2.52, -2.92, 9.26], [-2.52, -4.37, 11.29], [-1.26, -3.64, 13.3], [-2.55, -2.93, 15.29], [-2.51, -4.31, 17.44], [-2.52, -1.46, 7.23], [-3.79, -0.73, 9.26], [-3.78, -2.18, 11.29], [-2.53, -1.45, 13.31], [-3.8, -0.72, 15.39], [-3.74, -2.16, 17.41], [0.0, -10.21, 7.23], [-1.26, -9.48, 9.26], [-1.26, -10.93, 11.29], [-0.01, -10.2, 13.32], [-1.26, -9.48, 15.43], [-5.05, -0.0, 17.6], [-3.79, -8.02, 7.23], [2.52, -7.29, 9.26], [2.53, -8.74, 11.29], [-3.78, -8.0, 13.33], [-5.04, -7.25, 15.36], [2.53, -8.79, 17.22], [-5.05, -5.83, 7.23], [1.26, -5.11, 9.26], [1.27, -6.56, 11.29], [-5.04, -5.83, 13.33], [1.27, -5.1, 15.39], [1.25, -6.57, 17.48], [1.26, -3.65, 7.23], [-0.0, -2.92, 9.26], [0.0, -4.37, 11.29], [-6.29, -3.65, 13.32], [0.04, -2.93, 15.29], [-0.0, -4.31, 17.44], [0.0, -1.46, 7.23], [-1.26, -0.73, 9.26], [-1.26, -2.18, 11.29], [0.01, -1.44, 13.32], [-1.26, -0.66, 15.29], [-1.26, -2.16, 17.14], [2.52, -10.21, 7.23], [1.26, -9.48, 9.26], [1.27, -10.93, 11.29], [2.53, -10.18, 13.28], [1.24, -9.47, 15.3], [-2.49, -0.01, 17.42], [-2.52, -10.21, 7.23], [-3.79, -9.48, 9.26], [-3.78, -10.93, 11.29], [-2.5, -10.2, 13.32], [-3.75, -9.47, 15.31], [-0.03, -0.01, 17.43], [-1.24, -7.95, 31.17], [0.65, -5.21, 30.92], [-1.25, -5.22, 28.2], [0.66, -7.94, 28.47], [-1.24, -7.94, 25.48], [0.65, -5.21, 25.48], [-1.24, -5.22, 22.64], [0.66, -7.96, 22.7], [-1.25, -7.88, 19.95], [0.72, -5.24, 19.82], [-1.24, -2.48, 31.17], [-3.13, -10.67, 30.92], [2.54, -10.68, 28.2], [0.66, -2.48, 28.47], [-1.24, -2.48, 25.48], [-3.14, -10.68, 25.48], [2.54, -10.69, 22.61], [0.61, -2.51, 22.69], [-1.25, -2.41, 19.81], [-2.94, -10.66, 19.87], [2.54, -7.95, 31.17], [-3.13, -5.21, 30.92], [-5.03, -5.22, 28.2], [-3.13, -7.94, 28.47], [2.54, -7.94, 25.48], [-3.14, -5.21, 25.48], [-5.02, -5.24, 22.67], [-3.14, -7.97, 22.71], [2.54, -8.06, 19.86], [-3.19, -5.24, 19.81], [-5.03, -2.48, 31.17], [0.65, -10.67, 30.92], [-1.25, -10.68, 28.2], [-3.13, -2.48, 28.47], [-5.03, -2.48, 25.48], [0.65, -10.68, 25.48], [-1.24, -10.71, 22.74], [-3.08, -2.5, 22.7], [-5.02, -2.52, 19.95], [0.45, -10.65, 19.87]], "relaxed_positions_A": [[-1.26, -8.02, 7.23], [-2.52, -7.29, 9.26], [-2.52, -8.74, 11.29], [-1.26, -8.02, 13.37], [-2.51, -7.31, 15.43], [-2.54, -8.79, 17.52], [-2.52, -5.83, 7.23], [-3.79, -5.11, 9.26], [-3.78, -6.56, 11.29], [-2.52, -5.84, 13.36], [-3.79, -5.13, 15.42], [-3.76, -6.6, 17.52], [-3.79, -3.65, 7.23], [-5.05, -2.92, 9.26], [-5.04, -4.37, 11.29], [-3.8, -3.66, 13.34], [-5.04, -2.96, 15.44], [-5.04, -4.42, 17.58], [-5.05, -1.46, 7.23], [-6.31, -0.73, 9.26], [-6.3, -2.18, 11.29], [-5.05, -1.47, 13.36], [-6.28, -0.75, 15.42], [-6.34, -2.21, 17.47], [1.26, -8.02, 7.23], [-0.0, -7.29, 9.26], [0.0, -8.74, 11.29], [1.26, -8.01, 13.35], [0.0, -7.31, 15.44], [0.05, -8.79, 17.52], [0.0, -5.83, 7.23], [-1.26, -5.11, 9.26], [-1.26, -6.56, 11.29], [-0.0, -5.84, 13.36], [-1.25, -5.11, 15.39], [-1.25, -6.52, 17.47], [-1.26, -3.65, 7.23], [-2.52, -2.92, 9.26], [-2.52, -4.37, 11.29], [-1.26, -3.65, 13.31], [-2.54, -2.95, 15.32], [-2.5, -4.35, 17.46], [-2.52, -1.46, 7.23], [-3.79, -0.73, 9.26], [-3.78, -2.18, 11.29], [-2.53, -1.46, 13.33], [-3.79, -0.75, 15.42], [-3.73, -2.21, 17.46], [0.0, -10.21, 7.23], [-1.26, -9.48, 9.26], [-1.26, -10.93, 11.29], [-0.01, -10.21, 13.35], [-1.25, -9.5, 15.46], [-5.03, -0.04, 17.62], [-3.79, -8.02, 7.23], [2.52, -7.29, 9.26], [2.53, -8.74, 11.29], [-3.78, -8.01, 13.35], [-5.04, -7.29, 15.41], [2.54, -8.82, 17.31], [-5.05, -5.83, 7.23], [1.26, -5.11, 9.26], [1.27, -6.56, 11.29], [-5.05, -5.84, 13.35], [1.28, -5.13, 15.42], [1.26, -6.61, 17.52], [1.26, -3.65, 7.23], [-0.0, -2.92, 9.26], [0.0, -4.37, 11.29], [-6.3, -3.66, 13.34], [0.03, -2.95, 15.33], [0.01, -4.35, 17.46], [0.0, -1.46, 7.23], [-1.26, -0.73, 9.26], [-1.26, -2.18, 11.29], [0.01, -1.46, 13.33], [-1.25, -0.7, 15.31], [-1.25, -2.19, 17.2], [2.52, -10.21, 7.23], [1.26, -9.48, 9.26], [1.27, -10.93, 11.29], [2.53, -10.19, 13.31], [1.25, -9.5, 15.35], [-2.48, -0.05, 17.43], [-2.52, -10.21, 7.23], [-3.79, -9.48, 9.26], [-3.78, -10.93, 11.29], [-2.51, -10.21, 13.35], [-3.75, -9.5, 15.35], [-0.01, -0.04, 17.44], [-1.24, -7.94, 31.14], [0.65, -5.21, 30.88], [-1.25, -5.21, 28.16], [0.65, -7.94, 28.44], [-1.24, -7.94, 25.44], [0.65, -5.21, 25.44], [-1.25, -5.19, 22.63], [0.66, -7.95, 22.79], [-1.24, -7.86, 20.03], [0.74, -5.23, 19.83], [-1.24, -2.48, 31.14], [-3.13, -10.67, 30.88], [2.54, -10.68, 28.16], [0.65, -2.48, 28.44], [-1.24, -2.48, 25.44], [-3.14, -10.67, 25.44], [2.54, -10.69, 22.63], [0.63, -2.48, 22.77], [-1.24, -2.45, 19.89], [-2.96, -10.64, 19.87], [2.54, -7.94, 31.14], [-3.13, -5.21, 30.88], [-5.03, -5.21, 28.16], [-3.13, -7.94, 28.44], [2.54, -7.94, 25.44], [-3.14, -5.21, 25.44], [-5.03, -5.23, 22.67], [-3.15, -7.95, 22.79], [2.54, -8.02, 19.97], [-3.22, -5.23, 19.84], [-5.03, -2.48, 31.14], [0.65, -10.67, 30.88], [-1.25, -10.68, 28.16], [-3.13, -2.48, 28.44], [-5.03, -2.48, 25.44], [0.65, -10.67, 25.44], [-1.24, -10.67, 22.7], [-3.11, -2.48, 22.77], [-5.03, -2.49, 20.04], [0.47, -10.64, 19.87]], "largest_force_eV_per_A": 0.015}, "run_times": ["structure search with the learned potential PET-MAD and D3 (130 atoms): 175 s on 16 vCPUs (AMD EPYC).", "r²SCAN+rVV10 relaxation of a slab in our DFT code, 3 runs (40 to 130 atoms): 60 to 386 s each on 16 vCPUs (AMD EPYC).", "r²SCAN+rVV10 single point of a slab in our DFT code (130 atoms): 314 s on 60 vCPUs (AMD EPYC).", "r²SCAN+rVV10 single point of a slab in our DFT code, 2 runs (40 to 90 atoms): 85 to 297 s each on 16 vCPUs (AMD EPYC)."]}